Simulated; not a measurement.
{"material": "amorphous SiO₂/largely crystalline HfO₂ with an oxide layer of 75% La and 25% Mg", "family": "dipole layers between amorphous silica and largely crystalline hafnia", "design": {"dopant": "La", "codopant": "Mg", "share": 25}, "added_cations_1e14_per_cm2": {"La": 5.44, "Mg": 1.81}, "method": "Learned potentials made this structure. NEP89 quenched the two films, and PET-MAD relaxed them, and then, with every mass set to 25 u, melted the middle of the stack at 5000 K, held it at 3200 K for 4.5 ps, cooled it to 1400 K in 9 ps and then to 100 K, and relaxed it. r²SCAN at 500 eV (PAW, Γ point, dipole correction) then relaxed it for up to 12 steps, towards 0.12 eV/Å. Atoms tagged 0 stayed where the potentials put them, and those tagged 2 moved as one body. The undoped stacks' and crystalline oxides' values were calculated beforehand in the DFT code, with the same PAW files. A threshold shift is the vacuum step of a blank, which is the same stack with a layer of HfO₂, less this stack's.", "check_against_measurements": "This method missed its check: for six elements, differences between mean shifts were 0.32 V off, where 0.25 was allowed and predicting no change gives 0.44. That supports a large change's direction, and not its size. The other quantities are unchecked.", "limits": "There is no silicon channel, gate metal or fixed charge, and the layer was put at the interface by hand. The potentials have no explicit long-range electrostatics. PET-MAD's energies favour large dipoles more than r²SCAN's do, so it probably exaggerates differences between layers. The slab's free faces can set its gap. The melt's height is fixed by an assumed volume for each oxide, which the added thickness mostly repeats.", "note": "This is one small glass. Its step scatters from glass to glass by 0.6 to 1.2 V, depending on the layer, so only the mean of many is a prediction. A state's shares are as the DFT code divides it among the atoms, and another division would give other shares.", "zero_of_the_shifts": "The blank only adds HfO₂ to HfO₂, which should shift nothing, yet its vacuum step lies 0.26 ± 0.05 V from that of the stack with no layer, for an unknown cause. So the zero of these shifts is unsure by about that much, and those from the blank were mostly more negative than the measured ones.", "threshold_shift_of_all_cells_V": {"mean": -0.544, "standard_error": 0.069, "cells": 126, "mean_from_the_stack_with_no_layer": -0.279}, "r2SCAN": {"vacuum_step_hafnia_less_silica_eV": -1.382, "slab_gap_eV": 4.045, "highest_filled_state_shares": {"O": 0.93, "Si": 0.02, "Hf": 0.0, "La": 0.05, "Mg": 0.0}, "lowest_empty_state_shares": {"O": 0.36, "Si": 0.0, "Hf": 0.5, "La": 0.14, "Mg": 0.0}, "threshold_shift_V": -0.621, "largest_force_left_eV_per_angstrom": 0.077, "dopants": {"La": {"effective_coordination_number": 5.6, "oxygen_bond_angstrom": 2.429, "share_of_its_oxygens_on_Si": 0.35, "share_of_its_oxygens_on_Hf": 0.74}, "Mg": {"effective_coordination_number": 4.41, "oxygen_bond_angstrom": 1.995, "share_of_its_oxygens_on_Si": 0.56, "share_of_its_oxygens_on_Hf": 0.56}}, "Si_O_Si_bridges": 42, "oxygens_on_one_Si": 12, "O_O_bonds": 0}, "structure_from_the_learned_potentials": {"cell_angstrom": [10.5, 10.5, 30.0], "elements": "O O Si O Si Si Si O O O O Si O O O O O O O Si O Si O Si O Si Si O O Si O Si O O O O O Si O O Si O Si Si O O Si O O O O Si Si O O O Si O Si O O O O O O O O Si O Si Si O Hf O O Hf O Hf O O Hf O Hf O O O O O Hf Hf O O Hf O O O O Hf O O Hf O O O O O O O Hf Hf O O O O Hf O Hf O Hf Hf O O Hf Hf Hf O O Hf O O Hf O Hf O O O O Hf O Hf O O O O O La O Mg Mg O La La O O O O La La O O O La O", "tags": "0111000110110110100101010110110110111100010001011111101100011000100111012211111112222121122112112121121111221221212222211222112122222111221121211111111111111111111", "positions_angstrom": [[1.367, 3.552, 9.28], [1.074, 4.946, 11.463], [6.947, 4.764, 9.751], [5.293, 7.253, 12.858], [2.68, 0.043, 7.485], [1.785, 3.06, 7.784], [7.221, 2.867, 6.169], [0.867, 1.279, 14.018], [8.1, 0.919, 11.152], [1.906, 1.447, 7.717], [3.439, 1.391, 14.091], [5.063, 8.692, 12.058], [5.672, 4.278, 8.872], [9.21, 10.307, 14.101], [2.595, 6.239, 13.268], [3.459, 10.0, 8.831], [10.185, 6.786, 17.849], [0.466, 3.497, 6.859], [2.461, 7.602, 8.81], [10.255, 8.371, 17.466], [6.526, 1.433, 5.768], [4.907, 0.797, 13.666], [8.234, 2.994, 7.521], [7.753, 9.875, 10.77], [9.153, 5.465, 6.791], [6.419, 6.044, 12.51], [1.884, 8.266, 15.65], [6.089, 9.77, 7.002], [6.504, 9.228, 11.579], [6.65, 3.201, 13.625], [8.081, 5.749, 9.109], [0.098, 8.885, 11.098], [1.053, 9.082, 14.52], [5.876, 3.805, 6.382], [5.653, 2.068, 12.971], [0.057, 6.128, 13.64], [6.29, 5.628, 10.968], [1.022, 3.448, 10.896], [10.291, 7.312, 8.104], [7.688, 7.738, 7.579], [4.943, 3.433, 7.692], [8.976, 8.877, 11.108], [8.811, 6.591, 7.912], [9.366, 3.856, 6.639], [3.839, 0.305, 6.337], [3.927, 8.381, 10.954], [5.399, 0.698, 6.734], [2.018, 2.538, 11.896], [10.06, 2.742, 11.075], [5.923, 4.718, 13.433], [0.816, 7.514, 11.519], [1.156, 6.236, 12.481], [8.477, 2.502, 11.315], [5.242, 8.067, 8.792], [7.637, 3.418, 10.301], [9.696, 4.298, 15.331], [3.756, 8.474, 9.363], [8.5, 3.417, 5.249], [6.584, 8.789, 8.169], [7.804, 6.524, 13.054], [2.188, 3.518, 14.452], [1.533, 9.385, 7.188], [3.312, 3.668, 7.482], [7.314, 9.8, 9.218], [3.467, 8.453, 15.458], [0.505, 9.265, 9.581], [5.182, 1.82, 7.924], [0.276, 10.264, 13.706], [1.634, 6.648, 15.852], [2.134, 2.233, 13.499], [1.046, 8.33, 8.367], [0.552, 10.048, 12.134], [8.409, 9.678, 23.216], [4.911, 0.614, 24.744], [6.544, 8.435, 15.76], [7.741, 9.97, 15.45], [6.455, 9.565, 19.036], [3.247, 3.005, 20.671], [7.994, 6.94, 19.754], [4.953, 7.018, 20.018], [10.065, 3.142, 20.562], [10.156, 5.546, 22.935], [1.404, 4.427, 23.22], [3.159, 0.29, 22.932], [3.157, 5.537, 22.926], [1.292, 1.033, 17.169], [10.159, 0.295, 22.924], [5.007, 3.955, 17.139], [1.496, 0.11, 18.908], [6.659, 7.013, 24.317], [1.407, 0.612, 24.745], [0.22, 1.408, 19.758], [6.644, 8.266, 20.546], [1.404, 3.054, 24.695], [6.913, 3.024, 15.194], [8.769, 3.142, 18.294], [4.904, 3.056, 24.699], [6.882, 3.22, 17.221], [3.156, 3.012, 22.738], [8.344, 9.303, 21.076], [6.646, 2.976, 20.615], [8.406, 5.866, 24.751], [3.613, 6.234, 17.5], [1.494, 9.364, 21.004], [1.926, 6.866, 19.811], [6.384, 1.873, 18.802], [10.157, 8.269, 22.738], [6.658, 8.267, 22.734], [4.736, 5.315, 18.897], [10.158, 7.016, 24.323], [4.908, 5.864, 24.74], [4.839, 4.302, 20.996], [10.159, 3.019, 22.737], [8.309, 1.878, 20.843], [3.159, 7.011, 24.313], [3.158, 8.263, 22.73], [10.159, 1.762, 24.318], [6.66, 0.294, 22.927], [6.659, 1.76, 24.322], [4.863, 0.369, 19.28], [8.409, 4.389, 21.015], [8.409, 0.612, 24.744], [1.408, 9.677, 23.216], [3.158, 1.76, 24.323], [1.659, 5.667, 18.061], [1.424, 3.768, 21.194], [8.407, 8.308, 24.69], [3.207, 8.214, 20.567], [4.907, 8.305, 24.688], [8.41, 3.054, 24.692], [4.907, 4.422, 23.22], [6.659, 5.542, 22.928], [8.408, 4.429, 23.222], [5.859, 0.303, 14.861], [9.177, 8.689, 16.348], [6.606, 4.449, 19.122], [1.41, 8.306, 24.689], [4.909, 9.676, 23.216], [4.903, 9.45, 21.097], [8.554, 5.252, 18.779], [1.41, 5.865, 24.746], [3.269, 9.468, 19.03], [6.653, 3.015, 22.741], [1.395, 4.087, 16.914], [4.961, 1.744, 20.847], [8.43, 0.446, 19.14], [4.52, 0.563, 17.288], [0.978, 4.962, 14.96], [4.93, 9.515, 16.178], [7.654, 5.2, 16.979], [10.052, 2.398, 16.23], [4.053, 6.19, 14.98], [2.954, 1.535, 19.299], [3.022, 4.292, 19.082], [10.193, 9.276, 18.816], [1.304, 8.792, 17.096], [3.186, 2.425, 16.809], [10.233, 7.553, 20.592], [8.075, 0.945, 16.724], [8.047, 3.035, 12.806], [4.476, 9.951, 12.872], [8.668, 6.331, 15.108], [10.475, 4.862, 19.375]]}, "structure_after_r2SCAN": {"cell_angstrom": [10.5, 10.5, 30.0], "elements": "O O Si O Si Si Si O O O O Si O O O O O O O Si O Si O Si O Si Si O O Si O Si O O O O O Si O O Si O Si Si O O Si O O O O Si Si O O O Si O Si O O O O O O O O Si O Si Si O Hf O O Hf O Hf O O Hf O Hf O O O O O Hf Hf O O Hf O O O O Hf O O Hf O O O O O O O Hf Hf O O O O Hf O Hf O Hf Hf O O Hf Hf Hf O O Hf O O Hf O Hf O O O O Hf O Hf O O O O O La O Mg Mg O La La O O O O La La O O O La O", "tags": "0111000110110110100101010110110110111100010001011111101100011000100111012211111112222121122112112121121111221221212222211222112122222111221121211111111111111111111", "positions_angstrom": [[1.367, 3.552, 9.28], [1.013, 5.039, 11.373], [6.906, 4.823, 9.767], [5.194, 7.347, 12.859], [2.68, 0.043, 7.485], [1.785, 3.06, 7.784], [7.221, 2.867, 6.169], [0.708, 1.431, 13.971], [8.055, 0.974, 11.124], [1.906, 1.447, 7.717], [3.292, 1.496, 14.061], [4.993, 8.789, 12.064], [5.672, 4.278, 8.872], [9.05, 10.484, 14.008], [2.486, 6.288, 13.259], [3.459, 10.0, 8.831], [9.846, 6.933, 17.784], [0.466, 3.497, 6.859], [2.461, 7.602, 8.81], [9.954, 8.495, 17.329], [6.526, 1.433, 5.768], [4.752, 0.916, 13.617], [8.234, 2.994, 7.521], [7.71, 9.923, 10.778], [9.153, 5.465, 6.791], [6.311, 6.158, 12.456], [1.653, 8.387, 15.614], [6.089, 9.77, 7.002], [6.445, 9.328, 11.607], [6.534, 3.271, 13.586], [8.081, 5.749, 9.109], [0.056, 8.958, 11.098], [0.89, 9.246, 14.47], [5.876, 3.805, 6.382], [5.498, 2.187, 12.913], [-0.081, 6.128, 13.541], [6.183, 5.732, 10.911], [0.962, 3.519, 10.877], [10.291, 7.312, 8.104], [7.688, 7.738, 7.579], [4.943, 3.433, 7.692], [8.935, 8.929, 11.111], [8.811, 6.591, 7.912], [9.366, 3.856, 6.639], [3.839, 0.305, 6.337], [3.893, 8.421, 10.947], [5.399, 0.698, 6.734], [1.956, 2.642, 11.885], [9.995, 2.826, 11.084], [5.907, 4.819, 13.394], [0.78, 7.608, 11.544], [1.068, 6.284, 12.447], [8.423, 2.549, 11.34], [5.242, 8.067, 8.792], [7.566, 3.492, 10.368], [9.422, 4.386, 15.232], [3.756, 8.474, 9.363], [8.5, 3.417, 5.249], [6.584, 8.789, 8.169], [7.707, 6.691, 12.912], [2.038, 3.63, 14.449], [1.533, 9.385, 7.188], [3.312, 3.668, 7.482], [7.314, 9.8, 9.218], [3.244, 8.543, 15.471], [0.505, 9.265, 9.581], [5.182, 1.82, 7.924], [0.122, 10.419, 13.645], [1.32, 6.785, 15.788], [2.002, 2.35, 13.486], [1.046, 8.33, 8.367], [0.462, 10.18, 12.084], [7.988, 9.854, 23.115], [4.49, 0.789, 24.642], [6.309, 8.522, 15.698], [7.538, 10.007, 15.307], [6.025, 9.714, 18.931], [2.837, 3.162, 20.577], [7.583, 7.127, 19.645], [4.541, 7.195, 19.982], [9.654, 3.294, 20.458], [9.735, 5.722, 22.833], [0.983, 4.602, 23.119], [2.738, 0.466, 22.83], [2.736, 5.713, 22.824], [0.95, 1.164, 17.059], [9.738, 0.471, 22.822], [4.625, 4.262, 16.947], [1.1, 0.259, 18.801], [6.237, 7.189, 24.215], [0.985, 0.788, 24.643], [-0.203, 1.579, 19.603], [6.233, 8.433, 20.448], [0.983, 3.23, 24.593], [6.708, 3.07, 15.172], [8.347, 3.312, 18.183], [4.482, 3.231, 24.597], [6.476, 3.484, 17.138], [2.735, 3.187, 22.637], [7.928, 9.472, 20.975], [6.244, 3.159, 20.51], [7.984, 6.041, 24.649], [3.219, 6.454, 17.506], [1.074, 9.544, 20.889], [1.526, 7.018, 19.764], [5.971, 2.082, 18.677], [9.736, 8.444, 22.636], [6.236, 8.442, 22.632], [4.338, 5.509, 18.86], [9.737, 7.192, 24.221], [4.486, 6.04, 24.638], [4.426, 4.478, 20.905], [9.738, 3.195, 22.635], [7.893, 2.064, 20.762], [2.737, 7.186, 24.212], [2.736, 8.439, 22.628], [9.738, 1.938, 24.217], [6.238, 0.47, 22.825], [6.237, 1.936, 24.22], [4.458, 0.539, 19.19], [7.997, 4.567, 20.907], [7.988, 0.788, 24.643], [0.986, 9.853, 23.114], [2.737, 1.936, 24.221], [1.276, 5.818, 18.0], [1.012, 3.908, 21.093], [7.986, 8.483, 24.588], [2.802, 8.392, 20.476], [4.486, 8.481, 24.586], [7.988, 3.23, 24.591], [4.486, 4.598, 23.118], [6.237, 5.717, 22.827], [7.987, 4.605, 23.12], [5.686, 0.416, 14.817], [8.994, 8.699, 16.088], [6.204, 4.66, 19.019], [0.989, 8.482, 24.587], [4.488, 9.852, 23.114], [4.491, 9.637, 21.004], [8.172, 5.438, 18.689], [0.989, 6.04, 24.644], [2.877, 9.632, 18.938], [6.232, 3.191, 22.64], [1.05, 4.242, 16.847], [4.567, 1.923, 20.751], [8.013, 0.599, 19.055], [4.161, 0.72, 17.192], [0.747, 5.024, 14.938], [4.716, 9.646, 16.152], [7.316, 5.391, 16.866], [9.672, 2.474, 16.148], [3.858, 6.273, 15.026], [2.547, 1.681, 19.22], [2.652, 4.426, 18.985], [9.778, 9.438, 18.642], [1.02, 8.915, 17.047], [2.822, 2.585, 16.755], [9.824, 7.75, 20.478], [7.903, 0.838, 16.665], [7.962, 3.02, 12.844], [4.355, 10.069, 12.805], [8.488, 6.419, 14.982], [10.071, 5.021, 19.296]]}, "run_times": ["melt and quench of 2 cells with the learned potential PET-MAD, 64 runs (163 atoms): 2,056 to 5,463 s each on 4 vCPUs (AMD EPYC, Intel Xeon).", "r²SCAN relaxation, 126 runs (163 atoms): 130 to 1,142 s each on 16 vCPUs (AMD EPYC, Intel Xeon).", "HSE06 single point, 4 runs (163 atoms): 418 to 1,018 s each on 16 vCPUs (AMD EPYC, Intel Xeon)."]}